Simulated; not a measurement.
{"fragment": "SiH3Cl", "formula": "SiH3Cl", "face": "NiSi(111)", "about": "Part of a network of reactions for the thermal atomic layer deposition of NiSi on itself. The slab was cut from the crystal at rev-vdW-DF2's lattice (a = 5.156, b = 3.364, c = 5.600 Å), and is 8.2 Å thick, with its lowest 57% of atoms held and Ni and Si outermost. In rev-vdW-DF2 it had the lowest surface energy, by only 1 to 3%, of 39 endings of 9 low-index faces that aren't polar, each in its smallest cell, at chemical potentials midway between those of the film's equilibria with its two neighbouring solids. In rev-vdW-DF2's tests of this slab with Cl, CO and an adatom, a finer k-mesh than the energies' moved an energy of adsorption by up to 0.01 eV (0.8%), a wider cell (where the site was the same) by 0.009 eV (0.7%), and more held layers by 0.03 eV (2.3%), where the percentages are of those energies' mean size.", "method": "Plane-wave PAW DFT. rev-vdW-DF2 made the structures and vibrations, from starts that learned potentials proposed, and r²SCAN+rVV10, optB88-vdW and RPBE are single points on those structures. optB88-vdW is close kin to rev-vdW-DF2, so their agreement shows little, and RPBE has no dispersion, so it binds large fragments too weakly. A star marks what is adsorbed. Each fragment is alone in its cell on a clean face, where a film that grows is crowded and rough. Energies are electronic, with no zero-point energy unless they say so. The slab is Ni42Si48, with its lowest 51 atoms held, in a cell of 1.16 nm² by 25 Å, with a dipole correction. Its k-mesh is 2×2 shifted for structures and 3×3 shifted for energies, which are extrapolated from a Gaussian smearing of 0.2 eV. Each energy had a search for lower electronic states. rev-vdW-DF2's also tested for a magnet, and the other methods have spin only where it found one. Free molecules and solids were relaxed in rev-vdW-DF2 too, in cells and meshes of their own, and each method has one cutoff for them and the slab. Atoms count as bonded within 1.22 times the sum of their covalent radii plus 0.1 Å, and hollows of different stacking aren't told apart. Wavenumbers are with the slab held still, so by the reduced mass the stretch of a bond to one of its atoms is too low, by up to about half where that atom is much the lighter.", "search": "The learned potential PET-MAD relaxed 40 starts, which were made by bringing the free molecule down onto the face, so a form that lies behind a barrier isn't among them. It then tried 16 changes to the lowest. Another learned potential relaxed 96 more starts. DFT relaxed 5 of the proposed structures.", "known_errors": ["Against 9 binding energies of H, O and small molecules on Ru, Rh and Ir, derived from measurements, the mean absolute error was 0.33 eV (29% of the mean size) in rev-vdW-DF2, 0.49 (43%) in r²SCAN+rVV10, 0.33 (29%) in optB88-vdW and 0.29 (25%) in RPBE. In rev-vdW-DF2, all of them were too strong. RPBE's error is mostly that of NH₃ and two alkanes, which it binds too weakly or not at all. In rev-vdW-DF2, 7 differences between them of over 0.2 eV (0.61 on average) were 25% off, and 100% had the right sign. So rev-vdW-DF2 missed our pass mark (0.2 eV and 25%, with differences under 50% off and 85% right in sign). Trends between faces are barely tested. No measured case had a halogen, a precursor or a large ligand, or was on Mo or a compound.", "A random 75 early fragments were searched again, about three times as hard and from another seed. In rev-vdW-DF2 that found a state over 0.1 eV lower (3% of a mean formation energy) in 6 of them, by at most 0.8 eV. The larger ones among them had had about 50 to 65 starts on PET-MAD, where later ones have 112."], "first_starts_that_became_something_else_on_PET-MAD": {"SiH2Cl* + H*": 3}, "adsorption_energy_eV": {"reaction": "SiH3Cl(g) → SiH3Cl*", "rev-vdW-DF2": -0.35, "r²SCAN+rVV10": -0.37, "optB88-vdW": -0.41, "RPBE": 0.18, "range": "0.59 eV, 180% of their mean size (0.06 eV without RPBE)", "signs": "differ, but only by RPBE's"}, "formation_energy_eV": {"reaction": "SiH4(g) + HCl(g) → SiH3Cl* + H2(g)", "rev-vdW-DF2": -1.11, "r²SCAN+rVV10": -1.16, "optB88-vdW": -1.2, "RPBE": -0.5, "range": "0.70 eV, 71% of their mean size (0.09 eV without RPBE)", "signs": "agree"}, "desorption": {"about": "Whole, by detailed balance with an ideal gas, assuming that every collision sticks with no barrier, on 15 sites a nm². It may react sooner. The adsorbate's atoms vibrate harmonically on a rigid slab, with imaginary modes and those under 50 cm⁻¹ raised to that, which understates the entropy of what is loosely bound.", "°C": [200, 300, 400], "rev-vdW-DF2_zero_point_change_on_adsorbing_eV": 0.01, "free_energy_of_adsorption_at_10_Pa_eV": {"rev-vdW-DF2": [0.72, 0.93, 1.13], "r²SCAN+rVV10": [0.7, 0.91, 1.12], "optB88-vdW": [0.66, 0.87, 1.07]}, "log10_rate_constant_per_s": {"rev-vdW-DF2": [11.6, 12.1, 12.4], "r²SCAN+rVV10": [11.5, 12.0, 12.3], "optB88-vdW": [11.0, 11.6, 12.0], "range": [0.6, 0.5, 0.4]}, "unbound_at_this_structure_or_too_weakly_bound_for_a_rate_in": ["RPBE"]}, "in_rev-vdW-DF2": {"bonded": "no bond to the slab", "bonds_to_the_slab_Å": "none, and the nearest contact is 2.56 Å", "own_bonds_Å": {"Si1–H2": 1.49, "Si1–H3": 1.49, "Si1–H4": 1.5, "Si1–Cl5": 2.07}, "bader_charge_e": -0.03, "bader_charges_e": {"Si1": 2.67, "H2": -0.64, "H3": -0.64, "H4": -0.65, "Cl5": -0.76}, "work_function_eV": {"clean": 4.92, "with_it": 4.72}, "largest_move_of_a_slab_atom_Å": 0.03, "wavenumbers_cm-1": "26 32 44 51 68 164 512 624 626 873 894 911 2049 2177 2194", "poses_and_their_eV_above_it_on_the_structures_mesh": [["no bond to the slab", 0.0], ["no bond to the slab", 0.03], ["no bond to the slab", 0.11]], "structure_Å": "Si1 0.00 0.00 3.10; H2 -1.45 -0.33 3.10; H3 0.66 -0.40 4.37; H4 0.70 -0.65 1.94; Cl5 0.22 2.05 2.88"}, "run_times": ["a search for a fragment's poses with the learned potential PET-MAD (95 atoms): 294 s on 16 vCPUs (AMD EPYC).", "relaxations with a learned potential, and not DFT (95 atoms): 14 s on one shared H100.", "rev-vdW-DF2 relaxation of a slab, 6 runs (90 to 95 atoms): 40 to 501 s each on 16 vCPUs (AMD EPYC).", "rev-vdW-DF2 single point on a slab, with a search for lower electronic states, 3 runs (90 to 95 atoms): 27 to 384 s each on 16 vCPUs (AMD EPYC).", "r²SCAN+rVV10 single point on a slab, with a search for lower electronic states, 2 runs (90 to 95 atoms): 126 to 164 s each on 16 vCPUs (AMD EPYC).", "optB88-vdW single point on a slab, with a search for lower electronic states, 2 runs (90 to 95 atoms): 44 to 73 s each on 16 vCPUs (AMD EPYC).", "RPBE single point on a slab, with a search for lower electronic states, 2 runs (90 to 95 atoms): 29 to 62 s each on 16 vCPUs (AMD EPYC).", "rev-vdW-DF2 force constants of an adsorbate by finite differences in the DFT code (95 atoms): 434 s on 16 vCPUs (AMD EPYC)."]}